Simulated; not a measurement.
{"formula": "Sc2Ni2Si3", "space_group": "Cmcm", "property": "optical response and colour of a metal", "method": {"name": "r²SCAN", "program": "dft", "known_error": "In our tests on 21 metals, its reflectance near 633 nm missed the measured one by 4 percentage points in the median, but by 19 to 28 in copper, TiN and AuAl₂, and in an earlier test by 38 in VN."}, "notes": ["The spectrum is that of independent particles, without local fields or spin–orbit coupling. The free electrons' damping isn't calculated, but taken as 0.1 eV. The transitions between bands are smeared by 0.1 eV, and their lifetimes, which would smooth peaks and dips, are left out.", "A reflectance is a flat surface's at normal incidence, and the colour is that of its mirror reflection in daylight. They and ε are means over polarisations. The film is free-standing and has that mean ε, and the sunlight is AM1.5G. The sphere is far smaller than the wavelength, and a value for a range is a mean over photon energy.", "The lowest plasmon is taken as the first energy at which ε₁ rises through zero with an ε₂ under 2, or under 5 if that zero is sharp. The strongest peak of energy loss can lie far higher. Over 8 eV ε₁ often grazes zero, so the plasmon can be many eV wide, and another zero could have counted. Its energy hasn't been tested against measurement."], "values": {"unscreened_plasma_energy_of_free_electrons_eV": 2.44, "least_unscreened_plasma_energy_over_polarisations_eV": 1.94, "polarisation_of_plasmon_and_onset": "along a", "lowest_plasmon_eV": 17.74, "interband_onset_eV": null, "reflectance_percent": {"450 nm": 44, "550 nm": 51, "633 nm": 52, "650 nm": 51}, "permittivity_at_633_nm": {"ε1": 5.1, "ε2": 23}, "interband_ε2": {"0.5 eV": 36, "0.75 eV": 27, "1 eV": 25, "1.25 eV": 25, "1.5 eV": 26, "2 eV": 23, "3 eV": 13, "5 eV": 10}, "colour_CIELAB": {"L*": 77, "a*": -2, "b*": 6, "C*": 7}, "sunlight_absorbed_by_an_opaque_piece_percent": 48, "daylight_through_a_10_nm_film_percent": 23, "width_of_hyperbolic_range_eV": 0.0, "absorption_of_a_small_sphere_in_water_um2_per_um3": {"400 to 700 nm": 14, "700 to 1350 nm": 4.9}, "mean_interband_ε2_from_800_to_2500_nm": 26}, "structure": {"cell": {"a": 3.865, "b": 16.506, "c": 6.427}, "sites": [["Sc", "4c", 0, 0.051, 0.25], ["Sc", "4c", 0, 0.8429, 0.25], ["Ni", "8f", 0, 0.3038, 0.553], ["Si", "4c", 0, 0.2238, 0.25], ["Si", "8f", 0, 0.4347, 0.0653]], "relaxed_in": "r²SCAN", "starting_structure": "a calculated one from the Alexandria database"}, "ground_state": {"method": "r²SCAN", "program": "dft", "energy_above_hull_meV_per_atom": 15, "magnetic_order": "none"}, "notes_on_the_results": {"notes": ["The free electrons' plasma energy is 2.44 eV (2.9 along a, 2.4 along b and 1.9 along c). The plasmon is given for light polarised along a, where the crystal conducts best. That polarisation's ε₁ first rises through zero at 1.22 eV, but with an ε₂ of 19 that is too damped to count as a plasmon. The lowest zero that is sharp, or has little loss, is the plasmon at 17.74 eV.", "For light polarised along a, the ε₂ of the transitions between bands is already over 1 at 0.3 eV, the lowest energy that is looked at, so no onset is given. A clear window, in which it stays under 1 just above the plasmon, is looked for only where the plasmon lies under 5 eV.", "At 633 nm, by axis, ε is 7.9 + 18i along a, 6.5 + 19i along b and 0.81 + 31i along c. Depending on the polarisation, it reflects 47% along a, 49% along b and 60% along c, a contrast of 13 points.", "The absorption of a small sphere of it in water has no strong, clear peak between 0.5 and 5 eV, but rises to 51 μm² per μm³ by 5 eV. The sphere's plasmon needs ε₁ near −3.5 and a small ε₂.", "From 1.98 eV to 2.77 eV, ε₁ is negative for one polarisation and positive for another, and that is the widest of several such stretches. But to count as hyperbolic it has to be larger in size than ε₂ in both, and no such range is 0.05 eV wide. Within that stretch it comes nearest at 2.40 eV, where ε is 2.8 + 14i along a, 3.6 + 22i along b and −3.7 + 17i along c."]}, "run_times": {"this_property": ["r²SCAN single point with independent-particle optics (14 atoms, 360 k-points, 180-point k-mesh for the optics, 175 bands, k·p interpolation between the k-points): 2.6 min on 4 vCPUs (AMD EPYC)."]}}